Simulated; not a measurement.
{"formula": "MnGa2WO8", "space_group": "Cmmm", "property": "Bader charges", "method": {"name": "r²SCAN+U (U = 1.7 eV on Mn and 3 eV on W), with Bader's analysis of the density", "program": "our DFT code", "known_error": "In our tests on over 100 crystals, our DFT code's and VASP's mean charges of an element differed by 0.01 e in the median, and by about 0.3 e at most, in perchlorates, where our DFT code's match a calculation with all the electrons."}, "notes": ["Sites are numbered by element in the order of the structure's list, and are given only where an element's atoms differ by 0.05 e or more.", "A Bader charge is not an oxidation state: in a salt it's usually smaller, and in an alloy it also counts how the atoms share the space.", "Our own script averages the atoms' charges, and gives any maximum of the density on a bond between two like atoms of a non-metal or metalloid to those atoms.", "The values leave out spin–orbit coupling.", "The remaining notes are on the crystal's structure and ground state.", "In our tests on oxides, the gap in r²SCAN with a U missed measured ones by 0.5 eV on average, and was about as often too wide as too narrow.", "r²SCAN+U can choose the wrong magnetic order, or give one to a crystal that really has none."], "values": {"mean_charges_e": {"Mn": 2.05, "Ga": 2.05, "W": 3.26, "O": -1.18}, "charges_of_unlike_sites_e": {"O1": -1.2, "O2": -1.24, "O3": -1.14}, "mean_basin_volumes_Å3": {"Mn": 6.8, "Ga": 6.9, "W": 8.4, "O": 11.7}}, "structure": {"cell": {"a": 6.316, "b": 6.622, "c": 5.853}, "sites": [["Mn", "2a", 0, 0, 0], ["Ga", "4l", 0, 0.5, 0.242], ["W", "2d", 0, 0, 0.5], ["O", "4g", 0.297, 0, 0], ["O", "4h", 0.3037, 0, 0.5], ["O", "8n", 0, 0.1884, 0.2526]], "relaxed_in": "r²SCAN+U (U = 1.7 eV on Mn and 3 eV on W)", "starting_structure": "a calculated one from the Alexandria database"}, "ground_state": {"method": "r²SCAN+U", "program": "our DFT code", "energy_above_hull_meV_per_atom": 41, "magnetic_order": "antiferromagnetic"}, "run_times": {"this_property": ["Our DFT code, r²SCAN+U single point with Bader charges (24 atoms, 144 k-points, spin-polarised): 32 s on 16 vCPUs (AMD EPYC)."]}}